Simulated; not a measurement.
{"formula": "Pd3VSe4", "space_group": "P-43m", "property": "relaxed structure and formation energy", "method": {"name": "r²SCAN+rVV10", "program": "dft"}, "notes": ["A learned potential took the relaxation's first steps, and DFT finished it. No distortion of lower symmetry was looked for, except any that an order of spins or orbitals brings, so the crystal may be unstable against one.", "The hull is built from a list of measured and predicted phases of these elements, in the same method. Most of those were relaxed by a learned potential and then loosely by DFT, which in a few left the potential's cell as it was.", "In our tests the cohesive energies of 22 transition metals missed by 0.4 eV per atom on average, and a compound carries its elements' errors in proportion.", "The states at the Fermi level are averaged over about 0.1 eV.", "The formation energy is relative to fcc Pd (ferromagnetic in r²SCAN+rVV10, unlike the real metal; the moments lower that metal by about 10 meV per Pd atom), bcc V and trigonal Se.", "Our list of phases has no other structure of this formula, so none was compared.", "Without a U, r²SCAN+rVV10 can turn an insulating sulfide or selenide with moments into a metal, as r²SCAN did GaV₄S₈ in our tests, though most such metals had no gap in HSE06 either."], "caution": "Some of these results are doubtful; see the notes after them.", "structure": {"cell": {"a": 5.781}, "sites": [["Pd", "3c", 0, 0.5, 0.5], ["V", "1b", 0.5, 0.5, 0.5], ["Se", "4e", 0.2635, 0.2635, 0.2635]], "relaxed_in": "r²SCAN+rVV10", "before_relaxation": {"source": "a calculated one from the Alexandria database", "space_group": "P-43m", "cell": {"a": 5.888}, "sites": [["Pd", "3c", 0, 0.5, 0.5], ["V", "1b", 0.5, 0.5, 0.5], ["Se", "4e", 0.2667, 0.2667, 0.2667]]}}, "values": {"formation_energy_eV_per_atom": -0.421, "energy_above_hull_meV_per_atom": 149, "cohesive_energy_eV_per_atom": 4.06, "band_gap_eV": 0.0, "states_at_fermi_level_per_eV_per_atom": 0.96, "unenhanced_sommerfeld_coefficient_mJ_per_K2_per_mol_of_atoms": 2.25, "density_g_per_cm3": 5.9, "volume_Å3_per_atom": 24.15, "magnetic_order": "ferromagnetic", "kind_of_order_is_decided_in_this_method": true, "net_moment_μB_per_formula_unit": 1.09, "dimensions_of_bonding": 3, "is_polar": false, "nearest_neighbours_Å": {"V–Se": 2.37, "Pd–Se": 2.46}, "neighbours": {"Pd": "4 Se at 2.46 Å and 2 V at 2.89 Å [PdSe₄ tetrahedron, angles 104 to 113°]", "V": "4 Se at 2.37 Å and 6 Pd at 2.89 Å [VSe₄ tetrahedron]", "Se": "1 V at 2.37 Å and 3 Pd at 2.46 Å"}, "lowest_mixture_of_other_formulas": [{"formula": "Pd17Se15", "space_group": "Pm-3m", "share_of_atoms": 0.667, "formation_energy_eV_per_atom": -0.371, "structure_is_from": "the Materials Project"}, {"formula": "V3Se4", "space_group": "C2/m", "share_of_atoms": 0.292, "formation_energy_eV_per_atom": -1.055, "structure_is_from": "the Materials Project"}, {"formula": "PdSe", "space_group": "P4_2/m", "share_of_atoms": 0.042, "formation_energy_eV_per_atom": -0.378, "structure_is_from": "the Materials Project"}], "energy_above_that_mixture_meV_per_atom": 149}, "notes_on_the_results": {"notes": ["Through its 4 Se, Pd shares edges with 2 V, and corners with 8 Pd (Pd–Se–Pd 112°). Through its 4 Se, V shares edges with 6 Pd.", "The relaxed crystal is itself among the listed phases, one from Alexandria.", "DFT often gives a metal weak moments that the real one lacks, so this one's may not be real."], "on_the_method": {"known_error": "On compounds with a large volume per atom in our tests, it missed measured formation enthalpies by 0.06 eV per atom and volumes by 1.7% on average. Its competing phases and elements may have used any of our builds. Put on one zero, their energies agreed within 0.13 meV per atom in nine of ten, but about one magnetic run in fifty ended in another state."}}, "run_times": {"relaxation_and_ground_state": ["The learned potential PET-OMat, first guess at the structure, which DFT may not use (8 atoms): 9 s on 4 vCPUs (Intel Xeon).", "r²SCAN+rVV10 single point, 11 runs (8 atoms): from 10 s (256 k-points, light settings) to 26 s (500 k-points, spin-polarised) on 4 vCPUs (AMD EPYC), summing to 2.9 min.", "r²SCAN+rVV10 relaxation, 3 runs (8 atoms, 256 k-points, spin-polarised): from 10 s (5 steps) to 38 s (9 steps) on 16 vCPUs (AMD EPYC), summing to 73 s.", "r²SCAN+rVV10 relaxation (8 atoms, 256 k-points, 3 steps): 15 s on 4 vCPUs (AMD EPYC).", "r²SCAN+rVV10 single point, 4 runs (spin-polarised, light settings): from 29 s (16 atoms, 128 k-points) to 2.2 min (32 atoms, 64 k-points) on 16 vCPUs (AMD EPYC), summing to 4.8 min.", "r²SCAN+rVV10 single point with band energies (8 atoms, 500 k-points, bands at 55 k-points, spin-polarised): 16 s on 16 vCPUs (AMD EPYC).", "Together these used 1.9 vCPU-hours."]}}